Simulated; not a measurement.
{"formula": "Tl3Cu3Ta2S8", "space_group": "C2", "property": "self-trapping of a carrier as a small polaron", "of": {"carrier": "hole"}, "method": {"name": "r²SCAN+rVV10 supercell at one k-point, searched from several distortions in PBEsol, with the carrier's self-interaction avoided by taking its energy from an orbital of the distorted, neutral cell and its forces from a run with a twentieth of it", "program": "VASP 6.6.1, with our DFT code for the permittivities", "known_error": "In 34 cases in oxides and halides, of which only three were free holes, it agreed with measurement on whether a carrier traps itself."}, "notes": ["Only a few of the crystal's bonds and sites were distorted, so a trap elsewhere isn't ruled out.", "The values leave out spin–orbit coupling.", "The remaining notes are on the crystal's structure and ground state.", "r²SCAN+rVV10 puts Cu's and Ag's filled d levels too high, so such a compound's gap is typically 0.6 to 1.1 eV too narrow, and can close.", "With spin–orbit coupling a gap in r²SCAN+rVV10 is usually too narrow, so it needn't be nearer the real one than the gap without."], "values": {"trapping_energy_eV": 0.0}, "structure": {"cell": {"a": 19.234, "b": 5.514, "c": 7.237, "beta": 96.31}, "sites": [["Tl", "2a", 0, 0, 0], ["Tl", "4c", 0.1785, 0.5091, 0.2071], ["Cu", "2b", 0, 0.747, 0.5], ["Cu", "4c", 0.1263, 0.2452, 0.6808], ["Ta", "4c", 0.1317, 0.7449, 0.6911], ["S", "4c", 0.0383, 0.5094, 0.7564], ["S", "4c", 0.0945, 0.9798, 0.436], ["S", "4c", 0.1663, 1.0016, 0.9319], ["S", "4c", 0.2191, 0.4918, 0.6293]], "relaxed_in": "r²SCAN+rVV10", "starting_structure": "a calculated one from the Materials Project"}, "ground_state": {"method": "r²SCAN+rVV10", "program": "our DFT code", "energy_above_hull_meV_per_atom": 0, "magnetic_order": "none"}, "notes_on_the_results": {"notes": ["The supercell has 64 atoms, and its images lie 11.7 Å apart. In that cell, at one mean-value k-point, away from Γ, VASP relaxed nine starting distortions with PBEsol, in which none bound the hole, and then the likeliest of them with r²SCAN+rVV10. In r²SCAN+rVV10, at that k-point, the undistorted cell's highest filled orbital is 57% on Cu and 42% on S, counting only what lies within spheres about the atoms.", "No self-trapped hole was found. From the likeliest starting structure it spread too far to count as localised in both functionals, even when the forces that it exerts on the atoms were artificially increased. So the trapping energy is given as 0. A large polaron, wider than the cell, isn't ruled out.", "A starting distortion around a single atom was calculated for Cu, S and Tl, and for no other element. A lower state may have been missed, since the starting structures covered two of the four sites of S."]}, "run_times": {"this_property": ["Our DFT code, r²SCAN single point (16 atoms, 30 k-points): 19 s on 4 vCPUs (AMD EPYC).", "Our DFT code, r²SCAN single point (16 atoms, 135 k-points): 12 s on 16 vCPUs (AMD EPYC).", "Our DFT code, r²SCAN single point with band energies, 2 runs (16 atoms, 30 k-points): 11 s (bands at 27 k-points) and 27 s (bands at 79 k-points) on 16 vCPUs (AMD EPYC).", "Our DFT code, r²SCAN DFPT Γ-point phonons, permittivity and Born charges with their ground state (16 atoms, 48 k-points, further k-points of its own for the field's response): 2.4 min on 16 vCPUs (Intel Xeon).", "Our DFT code, r²SCAN DFPT Γ-point phonons with their ground state (16 atoms, 162 k-points): 4.1 min on 16 vCPUs (Intel Xeon)."]}}